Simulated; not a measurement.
{"layers_of": "HCOO", "formula": "CHO2", "series": "Only the coverage changes.", "face": "Cu(111)", "about": "Part of a network of reactions for the thermal atomic layer deposition of Cu on itself. The slab was cut from the crystal at rev-vdW-DF2's lattice (a = 3.608 Å), and is 6.2 Å thick, with its lowest 50% of atoms held. In rev-vdW-DF2's tests of this slab with Cl, CO and an adatom, a finer k-mesh than the energies' moved an energy of adsorption by up to 0.02 eV (1.4%), a wider cell (where the site was the same) by 0.03 eV (2.2%), and more held layers by 0.04 eV (3.0%), where the percentages are of those energies' mean size.", "method": "Plane-wave PAW DFT in our DFT code. rev-vdW-DF2 made the structures and vibrations, from starts that learned potentials proposed, and r²SCAN+rVV10, optB88-vdW and RPBE are single points on those structures. optB88-vdW is close kin to rev-vdW-DF2, so their agreement shows little. RPBE has no dispersion, so it binds large fragments too weakly, to the slab and to each other. A star marks what is adsorbed. Energies are electronic, with no zero-point energy unless they say so. PET-MAD ran with D3 dispersion. The slab is Cu64, with its lowest 32 atoms held, in a cell of 0.90 nm² by 22.5 Å, with a dipole correction. Its k-mesh is 2×2 shifted for structures and 4×4 shifted for energies, which are extrapolated from a Gaussian smearing of 0.2 eV. Each energy had a search for lower electronic states. rev-vdW-DF2's also tested for a magnet, and the other methods have spin only where it found one. Each layer is the lowest that was found with every copy whole and touching the slab, and with no atom of the slab over about 1.8 Å from its site. It has to repeat with the cell, so an order that doesn't fit is missed. Copies may not come within bonding distance, of about 1.25 single bonds, except by metal, Si or B atoms, or as bare P. Nothing here tests a layer against breaking up, or against a compound of the film.", "known_errors": ["Against 9 binding energies of H, O and small molecules on Ru, Rh and Ir, derived from measurements, the mean absolute error was 0.33 eV (29% of the mean size) in rev-vdW-DF2, 0.49 (43%) in r²SCAN+rVV10, 0.33 (29%) in optB88-vdW and 0.29 (25%) in RPBE. In rev-vdW-DF2, all of them were too strong. RPBE's error is mostly that of NH₃ and two alkanes, which it binds too weakly or not at all. In rev-vdW-DF2, 7 differences between them of over 0.2 eV (0.61 on average) were 25% off, and 100% had the right sign. So rev-vdW-DF2 missed our pass mark (0.2 eV and 25%, with differences under 50% off and 85% right in sign). Trends between faces are barely tested. No measured case had a halogen, a precursor or a large ligand, or was on Mo or a compound.", "Against the 7 densest layers seen in vacuum on Ru and Rh, the mean absolute error was 0.10 of a layer (17% of the mean size) in rev-vdW-DF2, 0.14 (23%) in r²SCAN+rVV10, 0.10 (17%) in optB88-vdW and 0.08 (14%) in RPBE. Ours end where one more molecule binds by under 30 kT, partly at assumed temperatures, and Cl's and Br's were 56% and 31% too dense in rev-vdW-DF2, though slow sticking may limit the measured ones. Against 2 measured falls of binding with coverage on Ru, the mean absolute error was 0.18 eV (41% of the mean size) in rev-vdW-DF2, 0.15 (34%) in r²SCAN+rVV10, 0.18 (40%) in optB88-vdW and 0.07 (16%) in RPBE. So rev-vdW-DF2 met our pass mark (20% in the layers, and 0.2 eV and 50% in the falls). No measured case was of a large ligand, or on Mo or a compound.", "For 42 random fragments and faces, a search twice as long from another seed differed by 0.010 eV a copy on average over 216 counts (4% of their mean change with coverage), and 0.24 at worst, where no atom of the slab had moved by over 0.8 Å. Where one had, it was 0.037 eV a copy on average over 69 counts (11% of their mean change with coverage), and 0.23 at worst.", "In 54 random cases with no spin in the narrower cells, VASP's r²SCAN+rVV10 gave the changes in a copy's mean energy with coverage within 0.011 eV of this program's on average (2.4% of their mean size), and 0.05 eV at worst."], "search": "At each count the learned potential PET-MAD began 80 to 96 relaxations, of ordered and random arrangements and of changes to the lowest. Another learned potential also ranked the lowest, with short anneals. DFT relaxed up to 4 of each count, and a lower one may exist.", "reaction": "2 H2O(g) + CH4(g) → HCOO* + 3.5 H2(g)", "how_to_read": "A further copy's energy is the mean for those added since the row before. Structures have z from the clean slab's highest atom, and leave out H. Distances between copies leave out H. Only the last listed copy vibrates, with everything else still, and it needn't be a typical one.", "clean_face_in_rev-vdW-DF2": {"sides_Å": [[10.2, 0.0], [-5.1, 8.84]], "repeats_of_its_smallest_cell": 16, "work_function_eV": 5.02, "highest_atoms_Å": "Cu -0.03 1.49 -2.06; Cu -1.30 3.70 -2.06; Cu -2.58 5.91 -2.06; Cu -3.85 8.12 -2.06; Cu 2.52 1.49 -2.06; Cu 1.25 3.70 -2.06; Cu -0.03 5.91 -2.06; Cu -1.30 8.12 -2.06; Cu 5.08 1.49 -2.06; Cu 3.80 3.70 -2.06; Cu 2.52 5.91 -2.06; Cu 1.25 8.12 -2.06; Cu 7.63 1.49 -2.06; Cu 6.35 3.70 -2.06; Cu 5.07 5.91 -2.06; Cu 3.80 8.12 -2.06; Cu 1.24 0.75 0.00; Cu -0.03 2.96 0.00; Cu -1.31 5.17 0.00; Cu -2.58 7.38 0.00; Cu 3.80 0.75 0.00; Cu 2.52 2.96 0.00; Cu 1.24 5.17 0.00; Cu -0.03 7.38 0.00; Cu 6.35 0.75 0.00; Cu 5.07 2.96 0.00; Cu 3.80 5.17 0.00; Cu 2.52 7.38 0.00; Cu 8.90 0.75 0.00; Cu 7.62 2.96 0.00; Cu 6.35 5.17 0.00; Cu 5.07 7.38 0.00"}, "layers": [{"copies": 1, "per_nm²": 1.1, "each_further_copy_eV": {"rev-vdW-DF2": 1.38, "r²SCAN+rVV10": 1.38, "optB88-vdW": 1.22, "RPBE": 2.17, "range": "0.95 eV, 62% of their mean size (0.16 eV without RPBE)", "signs": "agree"}, "in_rev-vdW-DF2": {"copies_by_their_bonds": {"O to 1 Cu (×2)": 1}, "bonds_to_the_slab_Å": {"O–Cu": "2.00"}, "mean_bader_charge_e": -0.63, "work_function_eV": 4.88, "largest_move_of_a_slab_atom_Å": 0.1, "the_last_copy's_wavenumbers_cm-1": "61 84 99 286 293 298 745 980 1306 1318 1506 2918", "structure_Å": "O -1.28 9.45 2.09; C -0.70 8.48 2.64; O -0.10 7.51 2.09"}}, {"copies": 2, "per_nm²": 2.2, "each_further_copy_eV": {"rev-vdW-DF2": 1.34, "r²SCAN+rVV10": 1.32, "optB88-vdW": 1.16, "RPBE": 2.21, "range": "1.05 eV, 70% of their mean size (0.18 eV without RPBE)", "signs": "agree"}, "mean_of_all_copies_eV": {"rev-vdW-DF2": 1.36, "r²SCAN+rVV10": 1.35, "optB88-vdW": 1.19, "RPBE": 2.19}, "in_rev-vdW-DF2": {"copies_by_their_bonds": {"O to 1 Cu (×2)": 2}, "bonds_to_the_slab_Å": {"O–Cu": "1.99 to 2.01"}, "to_the_nearest_other_copy_Å": "2.86", "mean_bader_charge_e": -0.62, "work_function_eV": 4.78, "largest_move_of_a_slab_atom_Å": 0.1, "the_last_copy's_wavenumbers_cm-1": "67 94 121 277 291 299 749 981 1311 1317 1513 2916", "structure_Å": "O -1.05 9.58 2.07; C -0.43 8.62 2.61; O 0.15 7.65 2.04; O -2.84 7.16 2.08; C -3.97 7.28 2.63; O -5.10 7.43 2.07"}}, {"copies": 3, "per_nm²": 3.3, "each_further_copy_eV": {"rev-vdW-DF2": 1.34, "r²SCAN+rVV10": 1.32, "optB88-vdW": 1.16, "RPBE": 2.27, "range": "1.11 eV, 73% of their mean size (0.18 eV without RPBE)", "signs": "agree"}, "mean_of_all_copies_eV": {"rev-vdW-DF2": 1.35, "r²SCAN+rVV10": 1.34, "optB88-vdW": 1.18, "RPBE": 2.22}, "in_rev-vdW-DF2": {"copies_by_their_bonds": {"O to 1 Cu (×2)": 3}, "bonds_to_the_slab_Å": {"O–Cu": "1.98 to 2.00"}, "to_the_nearest_other_copy_Å": "2.94 to 2.99", "mean_bader_charge_e": -0.62, "work_function_eV": 4.72, "largest_move_of_a_slab_atom_Å": 0.1, "the_last_copy's_wavenumbers_cm-1": "98 115 125 280 290 296 747 983 1312 1320 1512 2915", "structure_Å": "O -0.97 9.57 2.05; C -0.37 8.61 2.60; O 0.19 7.62 2.04; O 1.00 1.09 2.06; C -0.14 1.13 2.60; O -1.27 1.06 2.03; O -2.77 7.01 2.05; C -3.90 6.97 2.61; O -5.04 7.04 2.06"}}, {"copies": 4, "per_nm²": 4.4, "each_further_copy_eV": {"rev-vdW-DF2": 1.37, "r²SCAN+rVV10": 1.44, "optB88-vdW": 1.18, "RPBE": 2.09, "range": "0.91 eV, 60% of their mean size (0.26 eV without RPBE)", "signs": "agree"}, "mean_of_all_copies_eV": {"rev-vdW-DF2": 1.36, "r²SCAN+rVV10": 1.37, "optB88-vdW": 1.18, "RPBE": 2.19}, "in_rev-vdW-DF2": {"copies_by_their_bonds": {"O to 1 Cu (×2)": 4}, "bonds_to_the_slab_Å": {"O–Cu": "1.99 to 2.00"}, "to_the_nearest_other_copy_Å": "3.06 to 3.14", "mean_bader_charge_e": -0.61, "work_function_eV": 4.61, "largest_move_of_a_slab_atom_Å": 0.11, "the_last_copy's_wavenumbers_cm-1": "59 93 109 284 289 297 746 979 1308 1313 1507 2914", "structure_Å": "O 1.04 0.41 2.04; C -0.07 0.59 2.62; O -1.19 0.82 2.08; O 3.51 5.22 2.04; C 2.86 4.29 2.59; O 2.32 3.28 2.04; O -0.93 9.59 2.05; C -0.38 8.60 2.61; O 0.09 7.56 2.06; O 6.58 5.17 2.09; C 7.71 4.99 2.62; O 8.83 4.87 2.03"}}, {"copies": 5, "per_nm²": 5.5, "each_further_copy_eV": {"rev-vdW-DF2": 1.47, "r²SCAN+rVV10": 1.33, "optB88-vdW": 1.27, "RPBE": 2.83, "range": "1.56 eV, 90% of their mean size (0.20 eV without RPBE)", "signs": "agree"}, "mean_of_all_copies_eV": {"rev-vdW-DF2": 1.38, "r²SCAN+rVV10": 1.36, "optB88-vdW": 1.2, "RPBE": 2.31}, "in_rev-vdW-DF2": {"copies_by_their_bonds": {"O to 1 Cu (×2)": 4, "O to 1 Cu; O to 2 Cu": 1}, "bonds_to_the_slab_Å": {"O–Cu": "1.97 to 2.20"}, "to_the_nearest_other_copy_Å": "2.79 to 2.95", "mean_bader_charge_e": -0.6, "work_function_eV": 4.46, "largest_move_of_a_slab_atom_Å": 0.14, "the_last_copy_is_bonded": "O to 1 Cu (×2)", "the_last_copy's_wavenumbers_cm-1": "93 110 140 268 283 287 748 978 1314 1317 1509 2914", "structure_Å": "O 3.74 2.70 1.67; C 3.86 3.72 2.45; O 3.92 4.91 2.09; O 8.09 6.88 2.01; C 7.60 5.85 2.55; O 6.91 4.94 2.00; O 0.99 5.33 2.04; C 1.52 6.33 2.60; O 2.13 7.29 2.05; O -4.99 7.65 2.07; C -4.40 8.64 2.59; O -3.79 9.58 2.00; O -1.60 1.27 2.02; C -2.75 1.29 2.55; O -3.87 1.20 1.98"}}, {"copies": 6, "per_nm²": 6.7, "each_further_copy_eV": {"rev-vdW-DF2": 1.57, "r²SCAN+rVV10": 1.53, "optB88-vdW": 1.36, "RPBE": 2.81, "range": "1.45 eV, 80% of their mean size (0.21 eV without RPBE)", "signs": "agree"}, "mean_of_all_copies_eV": {"rev-vdW-DF2": 1.41, "r²SCAN+rVV10": 1.39, "optB88-vdW": 1.22, "RPBE": 2.4}, "in_rev-vdW-DF2": {"copies_by_their_bonds": {"O to 1 Cu (×2)": 6}, "bonds_to_the_slab_Å": {"O–Cu": "1.96 to 2.02"}, "to_the_nearest_other_copy_Å": "2.83 to 2.84", "mean_bader_charge_e": -0.59, "work_function_eV": 4.49, "largest_move_of_a_slab_atom_Å": 0.14, "the_last_copy's_wavenumbers_cm-1": "130 149 155 305 308 319 752 983 1317 1322 1527 2907", "structure_Å": "O 7.60 3.55 1.94; C 6.47 3.70 2.49; O 5.33 3.61 1.96; O 2.49 3.55 1.94; C 1.37 3.70 2.49; O 0.23 3.61 1.96; O -2.51 6.79 1.95; C -1.38 6.66 2.51; O -0.24 6.76 1.98; O 2.59 6.79 1.95; C 3.72 6.66 2.51; O 4.86 6.76 1.98; O -1.15 9.62 2.02; C -0.01 9.60 2.58; O 1.12 9.58 2.03; O 3.96 9.62 2.02; C 5.09 9.60 2.58; O 6.22 9.58 2.03"}}, {"copies": 7, "per_nm²": 7.8, "each_further_copy_eV": {"rev-vdW-DF2": 2.14, "r²SCAN+rVV10": 2.03, "optB88-vdW": 1.96, "RPBE": 3.7, "range": "1.74 eV, 71% of their mean size (0.18 eV without RPBE)", "signs": "agree"}, "mean_of_all_copies_eV": {"rev-vdW-DF2": 1.52, "r²SCAN+rVV10": 1.48, "optB88-vdW": 1.33, "RPBE": 2.58}, "in_rev-vdW-DF2": {"copies_by_their_bonds": {"O to 1 Cu (×2)": 6, "O to 3 Cu": 1}, "bonds_to_the_slab_Å": {"O–Cu": "1.94 to 2.09"}, "to_the_nearest_other_copy_Å": "2.65 to 2.90", "mean_bader_charge_e": -0.58, "work_function_eV": 4.74, "largest_move_of_a_slab_atom_Å": 0.13, "the_last_copy_is_bonded": "O to 1 Cu (×2)", "the_last_copy's_wavenumbers_cm-1": "131 150 171 222 264 277 758 979 1304 1321 1520 2911", "structure_Å": "O -2.34 2.97 2.00; C -1.63 3.86 2.53; O -0.93 4.73 1.93; O 5.49 8.02 1.96; C 4.47 8.56 2.49; O 3.46 9.01 1.88; O -2.00 9.50 1.99; C -2.02 8.33 2.49; O -2.00 7.25 1.85; O 0.56 7.13 3.50; C 1.24 6.49 2.75; O 1.21 6.62 1.39; O 5.05 2.77 2.00; C 5.52 1.72 2.51; O 5.97 0.71 1.90; O 6.27 5.25 1.99; C 5.15 5.39 2.53; O 4.03 5.54 1.95; O 2.30 3.41 1.94; C 1.40 2.73 2.48; O 0.45 2.12 1.89"}}, {"copies": 8, "per_nm²": 8.9, "each_further_copy_eV": {"rev-vdW-DF2": 3.32, "r²SCAN+rVV10": 3.31, "optB88-vdW": 3.13, "RPBE": 4.71, "range": "1.58 eV, 44% of their mean size (0.19 eV without RPBE)", "signs": "agree"}, "mean_of_all_copies_eV": {"rev-vdW-DF2": 1.74, "r²SCAN+rVV10": 1.71, "optB88-vdW": 1.55, "RPBE": 2.85}, "in_rev-vdW-DF2": {"copies_by_their_bonds": {"O to 1 Cu (×2)": 5, "O to 2 Cu": 2, "O to 3 Cu": 1}, "bonds_to_the_slab_Å": {"O–Cu": "1.94 to 2.12"}, "to_the_nearest_other_copy_Å": "2.51 to 2.69", "mean_bader_charge_e": -0.57, "work_function_eV": 5.8, "largest_move_of_a_slab_atom_Å": 0.3, "the_last_copy_is_bonded": "O to 1 Cu (×2)", "the_last_copy's_wavenumbers_cm-1": "136 184 218 238 328 339 758 983 1296 1316 1513 2936", "structure_Å": "O 5.27 -1.03 3.53; C 5.08 -0.09 2.79; O 5.04 -0.19 1.44; O -0.03 2.97 1.94; C 1.09 2.86 2.51; O 2.20 2.70 1.94; O 6.07 5.80 3.65; C 5.52 6.48 2.81; O 5.84 6.46 1.51; O 1.23 5.38 1.95; C 1.94 6.24 2.52; O 2.59 7.16 1.94; O 2.27 -0.08 1.42; C 2.20 -0.27 2.76; O 1.55 0.41 3.52; O 3.92 4.73 1.99; C 4.43 3.70 2.51; O 4.96 2.74 1.89; O -2.71 3.73 1.91; C -2.04 4.66 2.46; O -1.47 5.62 1.86; O 2.17 9.93 2.15; C 3.31 9.58 2.53; O 4.28 9.26 1.78"}}, {"copies": 9, "per_nm²": 10.0, "each_further_copy_eV": {"rev-vdW-DF2": 3.65, "r²SCAN+rVV10": 3.63, "optB88-vdW": 3.43, "RPBE": 5.12, "range": "1.69 eV, 43% of their mean size (0.22 eV without RPBE)", "signs": "agree"}, "mean_of_all_copies_eV": {"rev-vdW-DF2": 1.95, "r²SCAN+rVV10": 1.92, "optB88-vdW": 1.76, "RPBE": 3.1}, "in_rev-vdW-DF2": {"copies_by_their_bonds": {"O to 1 Cu (×2)": 4, "O to 2 Cu": 3, "O to 3 Cu": 2}, "bonds_to_the_slab_Å": {"O–Cu": "1.92 to 2.13"}, "to_the_nearest_other_copy_Å": "2.42 to 2.58", "mean_bader_charge_e": -0.57, "work_function_eV": 6.47, "largest_move_of_a_slab_atom_Å": 0.36, "the_last_copy_is_bonded": "O to 1 Cu (×2)", "the_last_copy's_wavenumbers_cm-1": "176 196 238 285 339 361 773 985 1311 1335 1520 2965", "structure_Å": "O 10.35 0.43 2.18; C 9.19 0.75 2.51; O 8.30 1.15 1.70; O -0.89 5.41 3.50; C -0.92 6.42 2.85; O -1.11 6.42 1.48; O 4.13 4.79 1.95; C 4.44 3.67 2.45; O 4.88 2.69 1.79; O 7.40 4.03 1.49; C 7.40 3.81 2.82; O 6.57 4.28 3.57; O 2.78 0.36 1.58; C 2.81 0.64 2.91; O 3.82 0.75 3.57; O 1.51 5.63 1.93; C 2.38 6.38 2.45; O 3.08 7.22 1.81; O 6.91 7.19 3.55; C 6.03 6.82 2.81; O 6.17 6.74 1.46; O 1.29 8.31 3.66; C 1.03 9.14 2.81; O 0.67 8.82 1.55; O -0.08 3.28 1.84; C 1.01 3.23 2.49; O 2.14 2.97 2.00"}}], "denser_layers": "With 10 copies PET-MAD's relaxations left no such layer: two copies came within bonding distance (26 starts); a copy rose out of contact with the slab (6 starts). DFT didn't try that count. So the last row is where the search ended, and a real layer may saturate before or after it.", "whether_the_methods_agree_on_further_copies": {"margin_eV": 0.05, "on_each_member's_sign": {"agree": 9, "disagree": 0}, "on_each_pair's_order": {"agree": 25, "disagree": 5, "too_close_to_tell": 6}}, "run_times": ["a search for a fragment's layers with the learned potential PET-MAD (108 atoms): 4,013 s on 16 vCPUs (AMD EPYC).", "anneals by molecular dynamics, and relaxations with a learned potential, and not DFT, 9 runs (68 to 100 atoms): 95 to 202 s each on one shared H100.", "relaxations with a learned potential, and not DFT, 9 runs (68 to 100 atoms): 1 to 4 s each on one shared H100.", "rev-vdW-DF2 relaxation of a slab in our DFT code, 36 runs (64 to 100 atoms): 33 to 333 s each on 16 vCPUs (AMD EPYC, Intel Xeon).", "rev-vdW-DF2 single point on a slab in our DFT code, with a search for lower electronic states, 11 runs (64 to 100 atoms): 61 to 2,278 s each on 16 vCPUs (AMD EPYC, Intel Xeon).", "r²SCAN+rVV10 single point on a slab in our DFT code, with a search for lower electronic states, 10 runs (64 to 100 atoms): 156 to 1,157 s each on 16 vCPUs (AMD EPYC, Intel Xeon).", "optB88-vdW single point on a slab in our DFT code, with a search for lower electronic states, 10 runs (64 to 100 atoms): 51 to 132 s each on 16 vCPUs (AMD EPYC, Intel Xeon).", "RPBE single point on a slab in our DFT code, with a search for lower electronic states, 10 runs (64 to 100 atoms): 42 to 167 s each on 16 vCPUs (AMD EPYC, Intel Xeon).", "rev-vdW-DF2 force constants of an adsorbate by finite differences in our DFT code, 9 runs (68 to 100 atoms): 289 to 706 s each on 16 vCPUs (AMD EPYC, Intel Xeon)."]}